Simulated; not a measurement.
{"formula": "YScN2", "space_group": "P4/mmm", "property": "quasiparticle band gap", "method": {"name": "G₀W₀ from r²SCAN, without phonons or spin–orbit coupling, but for the values that name the coupling", "program": "dft", "known_error": "In our tests on 44 semiconductors without heavy atoms, none an oxide, G₀W₀ from r²SCAN missed the measured band gap by 0.15 eV on average, and was more often too wide."}, "notes": ["For the gap with spin–orbit coupling, each band edge is moved as the coupling moves it in r²SCAN.", "The DFT code gives the quasiparticle levels, and our own scripts extrapolate them in plane waves and k-points and interpolate them onto a denser mesh of k-points."], "caution": "Some of these results are doubtful; see the notes after them.", "values": {"band_gap_eV": 1.08, "gap_type": "direct, or nearly so", "valence_top_at": "Γ", "conduction_bottom_at": "Γ", "least_direct_gap_eV": 1.08, "numerical_error_eV": 0.07, "quasiparticle_weight_at_valence_top": 0.73, "quasiparticle_weight_at_conduction_bottom": 0.77, "gap_between_the_same_states_in_r²SCAN_eV": 0.43, "gap_between_the_same_states_with_bare_exchange_eV": 7.9, "band_gap_with_spin_orbit_eV": 1.06, "least_direct_gap_with_spin_orbit_eV": 1.06}, "structure": {"cell": {"a": 3.34, "c": 4.71}, "sites": [["Y", "1a", 0, 0, 0], ["Sc", "1d", 0.5, 0.5, 0.5], ["N", "1b", 0, 0, 0.5], ["N", "1c", 0.5, 0.5, 0]], "relaxed_in": "r²SCAN", "starting_structure": "a calculated one from the Open Quantum Materials Database"}, "ground_state": {"method": "r²SCAN", "program": "dft", "energy_above_hull_meV_per_atom": 97, "band_gap_eV": 0.43, "magnetic_order": "none"}, "notes_on_the_results": {"notes": ["Those differ slightly, which adds to the error of any difference between the runs, and can by itself fail a check.", "Other k-points, in another valley or along a flat band, lie so near an edge in energy that whether the gap is direct is too close to tell. Taken at face value, the conduction band is about as high at M as at Γ.", "On 256 k-points, with the screening and the empty bands cut off at 100 eV, G₀W₀'s gap is an unconverged 0.68 eV. Extrapolating the mesh, from 108 and 256 points, changes that by +0.06 eV. Extrapolating the basis, by runs with harder PAW files and cutoffs of up to 600 eV on a coarser mesh, changes it by +0.35 eV. The numerical error is about ±0.07 eV, mostly from the basis.", "The remaining notes are on the crystal's structure and ground state.", "Another structure of this formula, one from the Materials Project in space group R-3m, lies 39 meV per atom below the crystal."]}, "run_times": {"this_property": ["G₀W₀@r²SCAN quasiparticle energies with their ground state, 3 runs (4 atoms, 135 bands, 100 eV screening cutoff): from 4 s (8 k-points) to 21 s (256 k-points) on 4 vCPUs (Intel Xeon), summing to 35 s.", "G₀W₀@r²SCAN quasiparticle energies with their ground state, 3 runs (4 atoms, 8 k-points): from 18 s (516 bands, 260 eV screening cutoff) to 5.5 min (1,769 bands, 600 eV screening cutoff) on 4 vCPUs (Intel Xeon), summing to 7.5 min.", "r²SCAN single point with band energies (4 atoms, 392 k-points, bands at 17 k-points): 5 s on 4 vCPUs (Intel Xeon).", "r²SCAN+SOC single point with band energies (4 atoms, 256 k-points, with a search for the band edges over many further k-points): 9 s on 4 vCPUs (Intel Xeon).", "Together these used 33 vCPU-minutes."]}}